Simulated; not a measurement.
{"material": "amorphous La₀.₈Zr₀.₂O₁.₆ on Si₃Ge", "family": "amorphous insulators on silicon, germanium and other cubic channels", "design": {"channel": "Si3Ge", "host": "La", "guest": "Zr", "share": 0.2, "nitrogen": 0}, "what": "one cell of amorphous La₀.₈Zr₀.₂O₁.₆", "formula": "La28Zr7O56", "method": "Quenched from the melt with the learned potential PET-MAD, which also gave the vibrations, and relaxed with its cell in r²SCAN (our DFT code). The gap with vibrations is from one snapshot, so its difference from the gap at rest is noisy. A gap is at Γ. It passes over one filled level for every 20 anions, and up to as many empty ones that are spread over fewer than ten atoms. The optical permittivity is from r²SCAN in VASP.", "check_against_measurements": {"summary": "This method failed its check, against internal photoemission from one group on 12 channels and photoemission from seven groups on silicon. Between channels, a change in the insulator's conduction edge over the channel's valence edge was 0.68 eV off (root mean square), where 0.5 was allowed and predicting no change gives 0.70. A change of insulator was 0.69 eV off for electrons, against 0.64, and 0.87 for holes, against 0.92. Without silica, both were about twice as far off as predicting no change. Against internal photoemission, the conduction edges of insulators other than silica lay 0.5 eV too low on silicon, on average, and 0.5 eV too high on germanium. Barriers for holes were 0.7 eV too high on average, and Al₂O₃'s and HfO₂'s on silicon 0.9 to 2.3 eV too high. Nine of the alloy channels weren't compared, SiGe among them. The channel's gap, which the barrier for electrons subtracts, is unchecked, as are the density, the permittivity and the bonds.", "properties": {}}, "caveats": ["By our own rule, a cell is partly crystallised if its cations' strongest Bragg peak is over half a perfect crystal's. Glassy ones have 0.15 to 0.4 of it, and some lie between.", "The hybrid's gaps of these glasses can miss those of real films by about 2 eV either way. Silica's is 9.9 eV against a measured 8.9 (Afanas'ev and Stesmans, 2000)."], "quench_ps": 13.8, "partly_crystallised": false, "density_g_cm3": 5.906, "optical_permittivity_zz": 4.177, "gap_ev": {"r2scan": 4.053, "hse06": 5.072, "dielectric_dependent_pbe0": 5.719, "dielectric_dependent_pbe0_with_vibrations": 5.568}, "cations": {"La": {"anions_around": 6.536, "median_bond_angstrom": 2.474}, "Zr": {"anions_around": 5.714, "median_bond_angstrom": 2.111}}, "largest_force_left_ev_angstrom": 0.034, "structure_from_learned_potential": {"lattice_angstrom": [[11.467, 0.0, 0.0], [0.0, 11.467, 0.0], [0.0, 0.0, 11.467]], "sites_fractional": [["O", 0.4531, 0.2245, 0.0383], ["O", 0.1865, 0.3723, 0.8827], ["O", 0.7187, 0.4194, 0.3657], ["La", 0.0609, 0.374, 0.72], ["O", 0.6348, 0.4184, 0.893], ["La", 0.7725, 0.9492, 0.7534], ["La", 0.3867, 0.4966, 0.6059], ["La", 0.3284, 0.5238, 0.1853], ["O", 0.7695, 0.8831, 0.5479], ["O", 0.7237, 0.7787, 0.8735], ["O", 0.0355, 0.4878, 0.5531], ["O", 0.6392, 0.728, 0.1084], ["O", 0.7121, 0.473, 0.1036], ["La", 0.6641, 0.2863, 0.727], ["La", 0.5643, 0.2866, 0.3834], ["O", 0.867, 0.3257, 0.8162], ["O", 0.6905, 0.9241, 0.3232], ["O", 0.3581, 0.1494, 0.4294], ["O", 0.5126, 0.3302, 0.5714], ["La", 0.8641, 0.1743, 0.9651], ["La", 0.1158, 0.0308, 0.7861], ["O", 0.3092, 0.5206, 0.4165], ["O", 0.3338, 0.9676, 0.8593], ["Zr", 0.2846, 0.8616, 0.993], ["O", 0.1541, 0.5304, 0.0653], ["O", 0.5028, 0.4003, 0.2252], ["O", 0.3821, 0.9745, 0.0927], ["La", 0.6441, 0.7055, 0.6114], ["O", 0.892, 0.9435, 0.9648], ["O", 0.9484, 0.3624, 0.0506], ["La", 0.0293, 0.654, 0.2022], ["O", 0.9738, 0.2714, 0.4088], ["O", 0.6608, 0.9646, 0.0799], ["O", 0.9761, 0.9622, 0.3959], ["O", 0.6898, 0.2301, 0.106], ["La", 0.9018, 0.1197, 0.5079], ["Zr", 0.3391, 0.7068, 0.4022], ["O", 0.9624, 0.7054, 0.4364], ["O", 0.215, 0.6925, 0.2732], ["O", 0.2308, 0.7807, 0.5302], ["La", 0.3469, 0.1566, 0.2053], ["Zr", 0.7043, 0.0796, 0.2142], ["O", 0.0819, 0.1616, 0.9919], ["O", 0.1215, 0.8422, 0.0559], ["La", 0.3633, 0.8277, 0.6943], ["La", 0.5108, 0.071, 0.9275], ["Zr", 0.5676, 0.3603, 0.0522], ["O", 0.5361, 0.098, 0.2714], ["O", 0.7281, 0.6819, 0.4168], ["Zr", 0.7775, 0.8234, 0.0479], ["La", 0.8521, 0.5206, 0.4805], ["La", 0.8567, 0.3283, 0.2403], ["O", 0.2224, 0.563, 0.6946], ["La", 0.3561, 0.1909, 0.6295], ["La", 0.5083, 0.8627, 0.206], ["La", 0.5989, 0.0013, 0.4892], ["O", 0.4604, 0.6765, 0.5348], ["O", 0.4589, 0.6687, 0.271], ["La", 0.1416, 0.3811, 0.4073], ["O", 0.89, 0.6753, 0.0334], ["La", 0.6405, 0.5792, 0.257], ["La", 0.024, 0.989, 0.1688], ["O", 0.5551, 0.9014, 0.6677], ["Zr", 0.1211, 0.3345, 0.0389], ["La", 0.0763, 0.6804, 0.6163], ["La", 0.2634, 0.5687, 0.8887], ["La", 0.0071, 0.765, 0.8928], ["O", 0.4001, 0.8811, 0.3865], ["O", 0.3863, 0.7273, 0.0197], ["O", 0.2488, 0.0108, 0.6357], ["La", 0.8364, 0.4941, 0.924], ["O", 0.209, 0.7728, 0.8397], ["La", 0.5619, 0.6345, 0.9325], ["O", 0.0237, 0.1607, 0.6803], ["O", 0.7338, 0.5371, 0.6488], ["O", 0.4512, 0.6454, 0.772], ["O", 0.7197, 0.1149, 0.6085], ["La", 0.2183, 0.977, 0.4365], ["O", 0.7373, 0.1687, 0.369], ["O", 0.2311, 0.3374, 0.5927], ["O", 0.9796, 0.4868, 0.2958], ["O", 0.2152, 0.3285, 0.1916], ["O", 0.8813, 0.8275, 0.2091], ["O", 0.7085, 0.1113, 0.8542], ["O", 0.1883, 0.0484, 0.2554], ["Zr", 0.8459, 0.8307, 0.3919], ["O", 0.9831, 0.8858, 0.7268], ["O", 0.4366, 0.4906, 0.0122], ["O", 0.4898, 0.1975, 0.7777], ["O", 0.9964, 0.5802, 0.8038], ["O", 0.8775, 0.1225, 0.1725]]}, "structure_after_r2scan": {"lattice_angstrom": [[11.498, -0.16, -0.051], [-0.16, 11.481, 0.088], [-0.051, 0.088, 11.557]], "sites_fractional": [["O", 0.4386, 0.2342, 0.0329], ["O", 0.1872, 0.3743, 0.8858], ["O", 0.721, 0.4191, 0.3685], ["La", 0.0601, 0.3951, 0.7255], ["O", 0.6351, 0.4325, 0.8995], ["La", 0.7824, 0.9379, 0.7529], ["La", 0.3756, 0.4964, 0.6062], ["La", 0.3278, 0.514, 0.1941], ["O", 0.7741, 0.8979, 0.5408], ["O", 0.7331, 0.7667, 0.879], ["O", 0.0387, 0.5005, 0.555], ["O", 0.6495, 0.7183, 0.1106], ["O", 0.7188, 0.4531, 0.1183], ["La", 0.6621, 0.3049, 0.7209], ["La", 0.5784, 0.2745, 0.405], ["O", 0.8651, 0.3346, 0.8108], ["O", 0.6905, 0.9259, 0.313], ["O", 0.3995, 0.1101, 0.4733], ["O", 0.4995, 0.3431, 0.5775], ["La", 0.8647, 0.1699, 0.9457], ["La", 0.0944, 0.0175, 0.7899], ["O", 0.2989, 0.522, 0.4173], ["O", 0.357, 0.9703, 0.8474], ["Zr", 0.296, 0.8733, 0.9833], ["O", 0.1609, 0.5308, 0.0682], ["O", 0.5005, 0.3816, 0.2292], ["O", 0.3869, 0.9835, 0.0901], ["La", 0.6466, 0.6992, 0.6017], ["O", 0.8981, 0.9372, 0.9549], ["O", 0.9512, 0.3586, 0.0474], ["La", 0.0326, 0.6607, 0.2134], ["O", 0.9566, 0.2887, 0.4417], ["O", 0.6646, 0.9551, 0.0718], ["O", 0.9653, 0.9773, 0.3913], ["O", 0.674, 0.211, 0.07], ["La", 0.875, 0.1209, 0.5061], ["Zr", 0.3418, 0.7075, 0.3996], ["O", 0.9645, 0.7153, 0.4312], ["O", 0.2196, 0.6979, 0.2716], ["O", 0.24, 0.7839, 0.5302], ["La", 0.3569, 0.1613, 0.1994], ["Zr", 0.703, 0.0795, 0.2018], ["O", 0.083, 0.1609, 0.997], ["O", 0.1324, 0.8679, 0.0452], ["La", 0.3717, 0.8184, 0.6987], ["La", 0.5259, 0.0828, 0.9325], ["Zr", 0.5639, 0.3603, 0.0549], ["O", 0.5401, 0.1031, 0.268], ["O", 0.729, 0.6828, 0.4139], ["Zr", 0.7861, 0.8211, 0.0493], ["La", 0.8555, 0.5213, 0.4786], ["La", 0.8545, 0.3311, 0.2357], ["O", 0.2159, 0.5612, 0.7034], ["La", 0.3588, 0.1886, 0.6503], ["La", 0.5099, 0.8524, 0.1916], ["La", 0.5763, 0.9868, 0.4773], ["O", 0.4607, 0.6745, 0.5341], ["O", 0.4603, 0.6618, 0.2737], ["La", 0.1317, 0.3818, 0.4146], ["O", 0.8965, 0.6709, 0.0427], ["La", 0.6385, 0.5709, 0.2597], ["La", 0.0318, 0.0046, 0.1642], ["O", 0.5593, 0.8862, 0.6627], ["Zr", 0.1222, 0.3337, 0.0409], ["La", 0.0769, 0.6929, 0.6149], ["La", 0.2706, 0.5691, 0.8952], ["La", 0.0171, 0.7532, 0.9035], ["O", 0.408, 0.8771, 0.3762], ["O", 0.4028, 0.7458, 0.0183], ["O", 0.2126, 0.0306, 0.6371], ["La", 0.8372, 0.4919, 0.9343], ["O", 0.2188, 0.7714, 0.8437], ["La", 0.5672, 0.6384, 0.931], ["O", 0.9388, 0.0973, 0.72], ["O", 0.7264, 0.5258, 0.6379], ["O", 0.4475, 0.6405, 0.773], ["O", 0.676, 0.1567, 0.5624], ["La", 0.2295, 0.9799, 0.4431], ["O", 0.7513, 0.1787, 0.34], ["O", 0.2206, 0.3272, 0.5958], ["O", 0.9811, 0.4879, 0.2976], ["O", 0.2129, 0.3257, 0.1953], ["O", 0.89, 0.8342, 0.2051], ["O", 0.7086, 0.1004, 0.8347], ["O", 0.1908, 0.0659, 0.2713], ["Zr", 0.8466, 0.8409, 0.3866], ["O", 0.9877, 0.8481, 0.7275], ["O", 0.4427, 0.4979, 0.025], ["O", 0.4961, 0.2165, 0.7892], ["O", 0.9961, 0.5744, 0.8111], ["O", 0.8744, 0.1235, 0.1541]]}, "run_times": ["r²SCAN and HSE06 on the channel's crystal in our DFT code (8 atoms): 120 s on 16 vCPUs (Intel Xeon).", "melt, quench and vibrations of the glass with PET-MAD, 6 runs (91 atoms): 1,679 to 1,784 s each on 4 vCPUs (AMD EPYC).", "r²SCAN relaxation of the glass in our DFT code, 6 runs (91 atoms): 136 to 759 s each on 16 vCPUs (AMD EPYC, Intel Xeon).", "levels of the glass in our DFT code, once with HSE06 and twice with dielectric-dependent PBE0, 6 runs (91 atoms): 269 to 463 s each on 16 vCPUs (AMD EPYC, Intel Xeon).", "melt and quench of the insulator on the channel with PET-MAD, 10 runs (208 atoms): 804 to 1,732 s each on 16 vCPUs (AMD EPYC, Intel Xeon).", "r²SCAN relaxation of the stack in our DFT code, 10 runs (208 atoms): 160 to 319 s each on 16 vCPUs (AMD EPYC, Intel Xeon)."]}